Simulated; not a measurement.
{"material": "amorphous SiO₂/largely crystalline HfO₂ with an oxide layer of Ta, at 10.9×10¹⁴ cations/cm²", "family": "thinner and thicker dipole layers between amorphous silica and largely crystalline hafnia", "design": {"dopant": "Ta", "codopant": null, "share": 50, "cations": 12}, "added_cations_1e14_per_cm2": {"Ta": 10.88}, "method": "Learned potentials made this structure. NEP89 quenched the two films, and PET-MAD relaxed them, and then, with every mass set to 25 u, melted the middle of the stack at 5000 K, held it at 3200 K for 4.5 ps, cooled it to 1400 K in 9 ps and then to 100 K, and relaxed it. r²SCAN at 500 eV (PAW, Γ point, dipole correction) then relaxed it for up to 12 steps, towards 0.12 eV/Å. Atoms tagged 0 stayed where the potentials put them, and those tagged 2 moved as one body. The undoped stacks' and crystalline oxides' values were calculated beforehand in the DFT code, with the same PAW files. A threshold shift is the vacuum step of a blank, which is the same stack with a layer of HfO₂, less this stack's. The blank's layer has as many cations as this one. What HSE06 adds to the blank is taken from a blank with eight. No cell was tested for whether bonds still join the silica to the hafnia.", "check_against_measurements": "At this dose the method failed its check. With La, Al and Y, mean shifts from the blank were 0.37 V off, where predicting no shift gives 0.29, though the three came out in the measured order. From the stack with no layer, which wasn't the check's zero, they were 0.20 V off. The measured values were interpolated or scaled from other doses, and the other elements and quantities are unchecked at this one. Measured with Ta alone, in other stacks: about +0.1 V from a cap of unknown dose (Sato et al., VLSI Symposium 2008).", "limits": "There is no silicon channel, gate metal or fixed charge, and the layer was put at the interface by hand. The potentials have no explicit long-range electrostatics. PET-MAD's energies favour large dipoles more than r²SCAN's do, so it probably exaggerates differences between layers. The slab's free faces can set its gap. The melt's height is fixed by an assumed volume for each oxide, which the added thickness mostly repeats.", "note": "This is one small glass. Its step scatters from glass to glass by 0.6 to 1.2 V, depending on the layer, so only the mean of many is a prediction. A state's shares are as the DFT code divides it among the atoms, and another division would give other shares.", "zero_of_the_shifts": "The blank only adds HfO₂ to HfO₂, which should shift nothing, yet its vacuum step lies 0.41 ± 0.05 V from that of the stack with no layer, for an unknown cause. So the zero of these shifts is unsure by about that much, and those from the blank were mostly more negative than the measured ones. This layer's mean shift is negative from the blank and positive from the stack with no layer, so the calculation doesn't show which way it moves a threshold.", "threshold_shift_of_all_cells_V": {"mean": -0.365, "standard_error": 0.061, "cells": 128, "mean_from_the_stack_with_no_layer": 0.045}, "r2SCAN": {"vacuum_step_hafnia_less_silica_eV": -0.206, "slab_gap_eV": 2.868, "highest_filled_state_shares": {"O": 0.95, "Si": 0.0, "Hf": 0.05, "Ta": 0.0}, "lowest_empty_state_shares": {"O": 0.34, "Si": 0.01, "Hf": 0.03, "Ta": 0.63}, "threshold_shift_V": -0.806, "largest_force_left_eV_per_angstrom": 0.085, "dopants": {"Ta": {"effective_coordination_number": 5.11, "oxygen_bond_angstrom": 1.935, "share_of_its_oxygens_on_Si": 0.23, "share_of_its_oxygens_on_Hf": 0.45}}, "Si_O_Si_bridges": 42, "oxygens_on_one_Si": 11, "O_O_bonds": 0}, "structure_from_the_learned_potentials": {"cell_angstrom": [10.5, 10.5, 31.0], "elements": "O O Si O O O O O O Si Si O Si Si Si O O O Si O O O Si O O O Si Si O O Si O O O Si O Si O O Si O O O O O Si O Si O Si Si O O Si Si Si O O O O O Si O O O O Si Si O O O O Hf O O Hf Hf O O Hf O O O Hf O O O O O O O O O Hf O O O Hf Hf O O Hf O Hf O O Hf O Hf O Hf O O O Hf O Hf Hf O O O O O Hf Hf O Hf Hf Hf Hf O O O O O O Hf O O O O Hf O O O O Ta Ta Ta O Ta O O Ta Ta O O O Ta O Ta Ta O O O O O O O Ta O O O O O O O O O Ta O O Ta O O O", "tags": "011110111000001011111011111000010110111000100010011000110110111011010101211221211111222112112222112221111222212121111222221121121111112211222222111111111111111111111111111111111111111111", "positions_angstrom": [[4.499, 5.243, 7.855], [2.106, 2.766, 9.484], [4.813, 4.839, 11.246], [7.476, 8.226, 13.227], [3.375, 2.064, 15.201], [5.368, 9.921, 7.685], [4.547, 8.06, 13.662], [9.423, 0.483, 9.419], [9.839, 6.116, 10.484], [0.792, 3.009, 8.506], [7.914, 2.068, 6.231], [8.447, 5.785, 8.365], [2.76, 0.124, 5.491], [0.438, 2.083, 5.721], [8.682, 6.802, 9.595], [2.792, 8.955, 5.078], [0.807, 6.832, 12.548], [9.242, 8.261, 9.08], [0.834, 6.181, 11.055], [7.48, 7.082, 10.706], [8.428, 9.449, 11.21], [0.823, 3.657, 5.336], [2.12, 8.724, 10.41], [5.735, 1.239, 9.671], [5.709, 9.033, 11.55], [7.775, 2.642, 9.652], [2.223, 3.302, 11.014], [3.788, 9.513, 7.878], [1.086, 4.467, 7.787], [6.609, 2.054, 5.226], [2.963, 7.455, 5.908], [1.747, 7.16, 10.111], [4.731, 3.863, 5.601], [5.803, 4.096, 10.178], [4.925, 6.399, 8.898], [4.02, 1.155, 5.072], [1.394, 6.202, 13.927], [0.658, 9.452, 10.544], [2.946, 8.785, 11.799], [8.201, 5.135, 6.908], [9.337, 1.757, 5.478], [6.716, 5.608, 6.339], [1.352, 7.267, 15.147], [8.079, 3.522, 6.935], [2.84, 0.066, 7.11], [6.01, 0.874, 8.101], [5.914, 7.498, 8.571], [5.057, 2.26, 5.759], [9.622, 5.495, 6.137], [9.106, 1.9, 10.123], [6.35, 2.586, 10.361], [3.342, 8.028, 7.385], [1.396, 0.926, 5.031], [5.08, 5.308, 6.326], [7.795, 1.983, 12.789], [7.229, 8.416, 11.597], [7.493, 1.018, 7.422], [7.272, 0.775, 13.72], [5.384, 5.341, 12.66], [1.676, 6.366, 5.925], [4.309, 6.116, 10.357], [4.353, 9.179, 12.47], [10.142, 2.999, 9.6], [4.261, 6.503, 5.528], [3.164, 9.446, 9.393], [4.432, 3.484, 18.346], [0.707, 5.04, 6.275], [9.6, 9.509, 10.062], [0.707, 1.94, 7.303], [3.713, 3.702, 11.481], [5.08, 1.998, 7.372], [6.47, 2.387, 11.96], [9.067, 4.694, 24.43], [4.236, 2.615, 20.994], [5.703, 5.668, 17.717], [3.816, 2.108, 25.536], [7.316, 2.108, 25.538], [9.242, 1.968, 15.995], [5.565, 6.057, 25.911], [0.331, 1.559, 18.81], [2.245, 9.886, 22.34], [4.175, 0.824, 17.52], [8.768, 2.236, 21.67], [10.414, 1.252, 21.964], [0.312, 8.831, 24.154], [9.068, 3.252, 25.96], [3.815, 8.83, 24.151], [10.215, 5.57, 20.197], [0.458, 4.897, 14.201], [3.819, 6.108, 23.952], [8.385, 3.255, 13.653], [9.115, 4.846, 16.088], [7.31, 8.829, 24.153], [9.06, 9.943, 24.437], [7.313, 6.11, 23.952], [9.061, 0.808, 25.91], [2.343, 5.023, 22.144], [10.029, 6.58, 22.014], [5.563, 9.947, 24.44], [7.32, 3.58, 24.144], [2.064, 3.25, 25.954], [1.183, 6.663, 19.399], [5.354, 4.776, 22.109], [7.739, 1.984, 17.819], [9.16, 4.784, 22.326], [0.316, 6.111, 23.951], [5.568, 4.696, 24.429], [5.564, 0.812, 25.917], [0.312, 7.354, 25.54], [9.037, 10.128, 22.282], [3.814, 7.354, 25.54], [2.029, 1.908, 22.106], [9.06, 8.498, 25.965], [5.616, 10.176, 22.278], [6.385, 6.932, 19.347], [0.492, 7.972, 20.874], [7.363, 9.104, 21.687], [0.314, 2.107, 25.534], [2.063, 6.055, 25.907], [3.818, 3.579, 24.142], [2.064, 0.808, 25.907], [0.312, 0.86, 23.951], [4.106, 0.203, 13.028], [8.89, 3.833, 20.521], [7.31, 7.354, 25.541], [9.39, 2.93, 18.567], [2.28, 3.476, 20.861], [2.063, 9.942, 24.435], [3.873, 0.826, 21.88], [4.186, 6.376, 21.807], [5.78, 7.597, 21.238], [0.352, 9.55, 16.483], [0.35, 2.885, 20.54], [9.274, 0.191, 18.246], [3.821, 0.86, 23.953], [2.063, 8.497, 25.963], [5.605, 3.891, 20.19], [0.706, 2.283, 14.449], [7.311, 0.86, 23.954], [0.316, 3.58, 24.14], [5.561, 8.501, 25.969], [2.067, 4.694, 24.429], [9.064, 6.057, 25.909], [5.566, 3.254, 25.955], [7.03, 2.601, 19.596], [2.926, 5.735, 13.623], [9.776, 3.579, 14.861], [3.72, 5.291, 17.782], [7.633, 9.562, 14.528], [6.725, 0.274, 17.54], [5.173, 9.783, 17.072], [2.261, 2.23, 19.033], [5.902, 9.575, 15.32], [4.667, 6.289, 14.22], [0.122, 0.628, 15.418], [7.846, 6.865, 17.778], [9.013, 1.69, 11.737], [6.979, 3.529, 16.822], [7.296, 5.392, 16.601], [2.659, 4.115, 16.722], [3.078, 2.324, 17.294], [2.059, 9.29, 20.494], [5.332, 8.357, 18.226], [1.356, 4.659, 11.156], [2.85, 7.471, 20.642], [8.4, 7.517, 22.055], [6.511, 5.97, 15.033], [1.273, 1.468, 16.954], [1.868, 8.976, 18.61], [1.82, 8.342, 16.696], [1.625, 10.445, 14.304], [1.941, 2.111, 12.092], [2.278, 4.93, 19.292], [4.077, 6.124, 15.961], [4.61, 5.717, 19.801], [10.322, 7.628, 18.09], [7.769, 8.686, 19.614], [9.439, 10.224, 14.3], [3.382, 9.146, 16.248], [2.68, 1.305, 13.679], [8.271, 8.841, 16.184], [3.607, 10.309, 20.202], [8.88, 8.78, 17.978], [7.283, 5.153, 20.034], [2.361, 6.742, 17.671], [0.571, 0.211, 20.32]]}, "structure_after_r2SCAN": {"cell_angstrom": [10.5, 10.5, 31.0], "elements": "O O Si O O O O O O Si Si O Si Si Si O O O Si O O O Si O O O Si Si O O Si O O O Si O Si O O Si O O O O O Si O Si O Si Si O O Si Si Si O O O O O Si O O O O Si Si O O O O Hf O O Hf Hf O O Hf O O O Hf O O O O O O O O O Hf O O O Hf Hf O O Hf O Hf O O Hf O Hf O Hf O O O Hf O Hf Hf O O O O O Hf Hf O Hf Hf Hf Hf O O O O O O Hf O O O O Hf O O O O Ta Ta Ta O Ta O O Ta Ta O O O Ta O Ta Ta O O O O O O O Ta O O O O O O O O O Ta O O Ta O O O", "tags": "011110111000001011111011111000010110111000100010011000110110111011010101211221211111222112112222112221111222212121111222221121121111112211222222111111111111111111111111111111111111111111", "positions_angstrom": [[4.499, 5.243, 7.855], [2.151, 2.672, 9.402], [5.036, 4.642, 11.246], [7.745, 7.988, 13.215], [3.647, 1.815, 15.183], [5.368, 9.921, 7.685], [4.771, 7.824, 13.665], [9.732, 0.358, 9.46], [10.065, 5.938, 10.42], [0.792, 3.009, 8.506], [7.914, 2.068, 6.231], [8.447, 5.785, 8.365], [2.76, 0.124, 5.491], [0.438, 2.083, 5.721], [8.893, 6.694, 9.61], [2.792, 8.955, 5.078], [1.027, 6.632, 12.537], [9.492, 8.144, 9.122], [1.055, 6.025, 11.029], [7.695, 6.96, 10.704], [8.596, 9.346, 11.211], [0.823, 3.657, 5.336], [2.294, 8.594, 10.455], [5.722, 1.198, 9.674], [5.934, 8.877, 11.595], [7.904, 2.304, 9.68], [2.419, 3.13, 10.938], [3.788, 9.513, 7.878], [1.086, 4.467, 7.787], [6.609, 2.054, 5.226], [2.963, 7.455, 5.908], [1.947, 7.036, 10.088], [4.731, 3.863, 5.601], [6.125, 3.977, 10.234], [4.971, 6.335, 8.952], [4.02, 1.155, 5.072], [1.614, 5.949, 13.9], [0.831, 9.275, 10.711], [3.201, 8.569, 11.783], [8.201, 5.135, 6.908], [9.337, 1.757, 5.478], [6.716, 5.608, 6.339], [1.591, 6.977, 15.147], [8.079, 3.522, 6.935], [2.84, 0.066, 7.11], [6.01, 0.874, 8.101], [5.869, 7.514, 8.65], [5.057, 2.26, 5.759], [9.622, 5.495, 6.137], [9.297, 1.737, 10.178], [6.506, 2.413, 10.422], [3.342, 8.028, 7.385], [1.396, 0.926, 5.031], [5.08, 5.308, 6.326], [7.988, 1.763, 12.846], [7.444, 8.27, 11.619], [7.493, 1.018, 7.422], [7.512, 0.529, 13.765], [5.584, 5.06, 12.689], [1.676, 6.366, 5.925], [4.484, 5.937, 10.424], [4.575, 8.978, 12.509], [10.194, 2.961, 9.65], [4.261, 6.503, 5.528], [3.206, 9.43, 9.404], [4.701, 3.155, 18.337], [0.707, 5.04, 6.275], [9.821, 9.385, 10.124], [0.707, 1.94, 7.303], [3.958, 3.457, 11.304], [5.08, 1.998, 7.372], [6.657, 2.16, 12.011], [9.345, 4.334, 24.445], [4.508, 2.259, 20.988], [5.947, 5.347, 17.706], [4.094, 1.747, 25.55], [7.594, 1.748, 25.552], [9.539, 1.681, 15.986], [5.843, 5.696, 25.925], [0.624, 1.205, 18.824], [2.537, 9.53, 22.343], [4.484, 0.522, 17.483], [9.055, 1.886, 21.668], [10.69, 0.88, 21.98], [0.59, 8.47, 24.169], [9.346, 2.892, 25.974], [4.093, 8.47, 24.166], [10.494, 5.214, 20.19], [0.674, 4.641, 14.138], [4.097, 5.748, 23.967], [8.574, 3.023, 13.723], [9.386, 4.568, 16.103], [7.588, 8.469, 24.167], [9.338, 9.582, 24.452], [7.591, 5.75, 23.967], [9.339, 0.448, 25.924], [2.611, 4.682, 22.133], [10.326, 6.215, 22.034], [5.841, 9.586, 24.455], [7.598, 3.22, 24.158], [2.342, 2.889, 25.968], [1.445, 6.321, 19.406], [5.628, 4.422, 22.104], [8.023, 1.663, 17.828], [9.451, 4.433, 22.328], [0.594, 5.75, 23.965], [5.846, 4.336, 24.443], [5.842, 0.451, 25.931], [0.59, 6.993, 25.555], [9.321, 9.778, 22.289], [4.092, 6.994, 25.555], [2.31, 1.559, 22.123], [9.338, 8.138, 25.979], [5.883, 9.819, 22.292], [6.649, 6.59, 19.373], [0.801, 7.601, 20.893], [7.637, 8.74, 21.735], [0.592, 1.747, 25.549], [2.341, 5.694, 25.921], [4.096, 3.218, 24.157], [2.342, 0.447, 25.922], [0.59, 0.499, 23.966], [4.322, 0.005, 13.026], [9.185, 3.491, 20.532], [7.588, 6.994, 25.556], [9.677, 2.572, 18.573], [2.553, 3.11, 20.874], [2.341, 9.581, 24.45], [4.162, 0.474, 21.897], [4.456, 6.014, 21.823], [6.063, 7.233, 21.267], [0.665, 9.262, 16.43], [0.634, 2.523, 20.542], [9.57, -0.153, 18.247], [4.099, 0.499, 23.968], [2.341, 8.137, 25.978], [5.878, 3.536, 20.193], [0.986, 2.032, 14.44], [7.589, 0.5, 23.968], [0.594, 3.219, 24.155], [5.839, 8.141, 25.984], [2.345, 4.333, 24.443], [9.342, 5.696, 25.923], [5.844, 2.894, 25.97], [7.296, 2.239, 19.587], [3.151, 5.489, 13.601], [10.029, 3.318, 14.868], [3.963, 4.966, 17.802], [7.914, 9.297, 14.547], [7.044, -0.092, 17.556], [5.458, 9.456, 17.085], [2.548, 1.896, 19.034], [6.176, 9.27, 15.33], [4.888, 6.045, 14.234], [0.423, 0.337, 15.395], [8.102, 6.546, 17.788], [9.216, 1.52, 11.785], [7.258, 3.217, 16.846], [7.537, 5.086, 16.604], [2.923, 3.799, 16.722], [3.356, 2.009, 17.294], [2.363, 8.939, 20.501], [5.609, 8.03, 18.24], [1.616, 4.522, 11.13], [3.153, 7.127, 20.615], [8.716, 7.167, 22.073], [6.743, 5.673, 15.042], [1.555, 1.157, 16.954], [2.143, 8.656, 18.601], [2.098, 8.029, 16.71], [1.903, 10.219, 14.251], [2.159, 1.958, 12.037], [2.569, 4.598, 19.299], [4.312, 5.845, 15.967], [4.898, 5.366, 19.813], [10.573, 7.351, 18.106], [8.029, 8.348, 19.649], [9.712, 9.963, 14.281], [3.675, 8.803, 16.261], [2.899, 1.144, 13.651], [8.569, 8.521, 16.163], [3.901, 9.965, 20.207], [9.105, 8.458, 18.0], [7.558, 4.804, 20.014], [2.594, 6.4, 17.671], [0.876, -0.144, 20.327]]}, "run_times": ["melt and quench of 2 cells with the learned potential PET-MAD, 64 runs (186 atoms): 2,757 to 5,511 s each on 4 vCPUs (AMD EPYC, Intel Xeon).", "r²SCAN relaxation, 128 runs (186 atoms): 140 to 1,916 s each on 16 vCPUs (AMD EPYC, Intel Xeon).", "HSE06 single point, 4 runs (186 atoms): 699 to 1,373 s each on 16 vCPUs (AMD EPYC, Intel Xeon)."]}